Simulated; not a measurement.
{"formula": "BaAl2Si2", "space_group": "P-3m1", "property": "plasma frequency and Fermi velocity", "method": {"name": "r²SCAN", "program": "The DFT code and BoltzTraP2 26.3.1", "known_error": "In our tests on 28 metals, its plasma frequencies missed the measured ones by 13% in the median and were mostly too high, most of all in the magnets Fe and FeSn, at 1.7 and 2.6 times the measured."}, "notes": ["BoltzTraP2 interpolated the bands from 564 irreducible k-points. The sums over the Fermi surface are at 300 K, without spin–orbit coupling. The plasma frequency is Drude's, unscreened. All electrons are taken to have one mean free path λ, which isn't calculated. Correlations that make electrons heavier are left out."], "caution": "Some of these results are doubtful; see the notes after them.", "values": {"plasma_frequency_eV": 1.31, "rms_fermi_velocity_1e5_m_per_s": 3.83, "resistivity_times_mean_free_path_1e-16_ohm_m2": 116, "lowest_plasma_frequency_eV": 0.82, "highest_plasma_frequency_eV": 1.5, "resistivity_times_mean_free_path_along_best_axis_1e-16_ohm_m2": 92.3, "resistivity_times_mean_free_path_along_worst_axis_1e-16_ohm_m2": 237}, "structure": {"cell": {"a": 4.24, "c": 7.794}, "sites": [["Ba", "1a", 0, 0, 0], ["Al", "2d", "1/3", "2/3", 0.3797], ["Si", "2d", "1/3", "2/3", 0.7115]], "relaxed_in": "r²SCAN", "starting_structure": "a calculated one from the Alexandria database"}, "ground_state": {"method": "r²SCAN", "program": "dft", "energy_above_hull_meV_per_atom": 29, "magnetic_order": "none"}, "notes_on_the_results": {"notes": ["The plasma frequency is 1.50 eV in the ab plane and 0.82 along c, with a root mean square of 1.31. On their own k-mesh, these sums have 0.11 states per eV and atom at the Fermi level.", "The resistivity times λ is 92.3 × 10⁻¹⁶ Ω m² in the ab plane and 237 along c, with a harmonic mean of 116.", "In this method it has few carriers, whose number rests on a slight overlap of the bands, so these figures are only rough.", "The remaining notes are on the crystal's structure and ground state.", "The crystal lies 29 meV per atom above another structure of this formula, a measured one (COD 4308097) in space group Pnma."]}, "run_times": {"this_property": ["r²SCAN single point with band energies, 4 runs (5 atoms, 405 k-points): from 11 s to 15 s (both of those: bands at 320 k-points) on 4 vCPUs (Intel Xeon), summing to 50 s.", "r²SCAN single point with band energies (5 atoms, 405 k-points, bands at 564 k-points): 7 s on 16 vCPUs (Intel Xeon).", "BoltzTraP2, band interpolation and Boltzmann transport, 3 runs (5 atoms, 4 bands): from 3 s (84 irreducible k-points) to 4 s (564 irreducible k-points) on 4 vCPUs (AMD EPYC), summing to 11 s.", "Together these used 5.9 vCPU-minutes."]}}